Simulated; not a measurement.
{"material": "amorphous Si₅₁Al₂₈P₂₁ oxide", "family": "silicate glasses and oxynitrides", "design": {"base": "Si", "second": "Al", "second_percent": 28, "third": "P", "third_percent": 21, "fourth": null, "fourth_percent": 0, "nitrogen": 0}, "nominal_atomic_percent": {"Al": 9.44, "O": 66.27, "P": 7.08, "Si": 17.2}, "method": "One cell of this glass, which learned potentials quenched from the melt and DFT then relaxed. One cell's values scatter about the glass's. Springs kept the hot anions from pairing. So fast a quench leaves more disorder than a real glass has, and the composition may really crystallise or unmix. VASP then calculated the cells in r²SCAN+rVV10 at one k-point, without spin. A cell counts as relaxed if no force is over 0.15 eV/Å. A learned potential proposes how the ions follow a strain or a field, and directions in which it slides are pinned. That can leave one cell's modulus a fifth too high. The moduli are Voigt's averages, an upper bound. Neighbours are counted within 1.32 times the cation's usual distance to its three nearest anions, and their means are over the cations. The mean bond length averages each kind of bond's median. The formation energy is from the elements' crystals and molecules, whose runs had their own cutoff and k-meshes, with no correction. The electrons' responses are plain r²SCAN's. The spectrum is of independent electrons on a finer mesh, with the empty bands raised by HSE06's shift. Tauc's line is fitted where α is 30,000 to 200,000 per cm, and no gap is given where it ends well below the cells' lowest transitions. The index is at 633 nm, from ε∞ in a finite field, with that spectrum's dispersion.", "check_against_measurements": {"summary": "Against measurements on dense films and bulk glasses of oxides and oxynitrides, this method's mean error, and its root-mean-square error in a change, were: density 1% low and 5% (45 cases); Young's modulus 18% low and 21% (29 cases); index 1% high and 3% (34 cases); dielectric constant κ 3% low and 37% (76 cases); Tauc gap 13% low and 23% (31 cases, and 1 with no value). Over amorphous materials of all sorts, they were 1% high and 2% for 50 bond lengths, and 1% high and 13% for 53 coordination numbers. No formation energy or thermal conductivity was compared.", "properties": {"density": {"bar": "met", "least_change_taken_as_resolved": "12%"}, "Young's modulus": {"bar": "missed, with an error in a change of 21% (23% among films), against a bar of 11% and 64% for predicting no change", "least_change_taken_as_resolved": "26%"}, "refractive index": {"bar": "missed, with an error in a change of 4.1% among films, against a bar of 3.5% and 19% for predicting no change", "least_change_taken_as_resolved": "7%"}, "dielectric constant κ": {"bar": "missed, with an error in a change of 37% (45% among films), against a bar of 15% and 90% for predicting no change", "least_change_taken_as_resolved": "57%"}, "Tauc gap": {"bar": "missed, with an error in a change of 23%, against a bar of 9% and 39% for predicting no change", "least_change_taken_as_resolved": "26%"}, "mean bond length": {"bar": "missed, with an error in a change of 2.7% among films, against a bar of 2% and 22% for predicting no change", "least_change_taken_as_resolved": "4%"}, "mean coordination number": {"bar": "missed, with an error in a change of 13% (15% among films), against a bar of 10% and 69% for predicting no change", "least_change_taken_as_resolved": "17%"}}}, "atoms_in_the_cell": {"Al": 9, "O": 65, "P": 7, "Si": 17}, "density_g_per_cm3": 2.225, "youngs_modulus_gpa": 61.618, "mean_coordination": 4.0, "mean_bond_length_angstrom": 1.638, "formation_energy_ev_per_atom": -2.877, "static_dielectric_constant": 4.179, "refractive_index": 1.465, "tauc_gap_ev": 7.153, "bulk_modulus_gpa": 36.635, "shear_modulus_gpa": 25.26, "electronic_dielectric_constant": 2.122, "hse06_gap_between_levels_at_gamma_ev": 5.764, "failures": [], "structure_from_the_learned_potential": {"cubic_cell_side_angstrom": 11.376, "positions_angstrom": {"Al": [[8.353, 5.64, 9.68], [2.304, 4.924, 3.412], [10.999, 7.458, 1.241], [4.829, 8.143, 4.618], [6.72, 11.14, 5.187], [4.561, 3.539, 4.238], [5.686, 1.752, 11.191], [9.113, 10.144, 7.948], [2.414, 0.617, 5.404]], "O": [[10.287, 6.146, 5.16], [6.13, 0.652, 6.824], [10.614, 10.771, 7.215], [5.015, 3.04, 7.481], [6.725, 1.419, 1.155], [6.234, 1.321, 9.571], [1.841, 6.786, 8.434], [0.06, 6.222, 0.138], [3.275, 0.137, 3.992], [8.191, 10.28, 5.744], [10.421, 0.967, 4.237], [0.286, 5.033, 7.087], [5.185, 5.658, 7.858], [1.353, 10.633, 5.831], [4.322, 4.684, 5.553], [8.256, 5.492, 3.582], [7.166, 0.495, 3.705], [1.327, 1.908, 5.148], [0.278, 2.511, 2.666], [0.918, 8.702, 1.563], [7.579, 4.545, 1.157], [9.779, 10.174, 9.631], [4.223, 0.85, 0.065], [9.123, 0.887, 1.926], [3.481, 8.831, 3.769], [3.081, 3.414, 3.412], [4.721, 7.967, 8.959], [9.668, 4.743, 10.254], [10.815, 3.648, 4.904], [0.915, 4.907, 2.298], [0.135, 3.552, 0.362], [3.512, 1.003, 6.673], [9.323, 10.077, 3.301], [0.235, 8.436, 9.691], [4.089, 9.603, 10.976], [10.02, 8.583, 0.221], [7.886, 2.856, 3.123], [10.162, 7.085, 2.664], [5.447, 3.54, 0.122], [5.579, 4.562, 3.144], [0.893, 4.623, 9.55], [1.471, 5.465, 4.824], [8.212, 7.453, 9.628], [9.909, 4.205, 2.087], [2.552, 9.364, 8.865], [2.308, 10.788, 1.157], [5.642, 7.074, 3.417], [5.484, 9.953, 4.61], [0.13, 11.029, 2.228], [4.943, 10.57, 8.658], [4.71, 10.458, 2.038], [5.266, 2.129, 4.963], [8.506, 7.919, 4.545], [0.286, 10.421, 11.196], [9.187, 8.411, 7.515], [8.484, 5.895, 7.877], [7.596, 10.712, 8.42], [2.83, 4.471, 7.775], [3.52, 6.024, 2.674], [4.602, 7.701, 6.249], [10.686, 9.287, 5.237], [6.833, 7.754, 7.461], [6.779, 5.295, 10.375], [0.669, 8.676, 7.139], [5.5, 5.919, 1.098]], "P": [[10.672, 9.371, 10.493], [0.161, 9.916, 6.357], [8.205, 7.397, 8.081], [0.0, 3.796, 1.87], [6.293, 4.765, 0.328], [5.031, 5.897, 2.659], [0.937, 10.175, 1.249]], "Si": [[6.25, 0.146, 8.497], [8.347, 4.26, 2.575], [10.06, 0.078, 2.927], [1.402, 8.303, 8.535], [4.15, 10.278, 3.559], [4.887, 1.772, 6.479], [9.107, 9.392, 4.746], [4.111, 9.4, 9.371], [11.195, 4.866, 10.712], [3.924, 10.809, 0.679], [5.266, 7.243, 7.617], [0.047, 2.263, 4.337], [9.345, 6.647, 3.959], [1.47, 5.207, 8.167], [0.078, 5.071, 5.48], [7.619, 1.371, 2.454], [4.323, 4.482, 7.131]]}}, "structure_relaxed_by_dft": {"cubic_cell_side_angstrom": 11.385, "positions_angstrom": {"Al": [[8.363, 5.645, 9.674], [2.305, 4.927, 3.408], [11.006, 7.465, 1.249], [4.833, 8.152, 4.624], [6.725, 11.141, 5.201], [4.563, 3.539, 4.239], [5.679, 1.754, 11.211], [9.119, 10.155, 7.945], [2.412, 0.616, 5.405]], "O": [[10.301, 6.154, 5.16], [6.124, 0.645, 6.832], [10.618, 10.776, 7.208], [5.021, 3.043, 7.483], [6.715, 1.428, 1.168], [6.22, 1.325, 9.586], [1.843, 6.794, 8.421], [0.079, 6.228, 0.154], [3.286, 0.133, 4.003], [8.201, 10.288, 5.753], [10.425, 0.971, 4.241], [0.29, 5.032, 7.091], [5.197, 5.664, 7.864], [1.34, 10.653, 5.819], [4.338, 4.687, 5.553], [8.258, 5.492, 3.592], [7.168, 0.484, 3.716], [1.334, 1.911, 5.139], [0.266, 2.512, 2.662], [0.899, 8.718, 1.575], [7.579, 4.538, 1.169], [9.795, 10.161, 9.624], [4.214, 0.859, 0.081], [9.119, 0.89, 1.93], [3.484, 8.833, 3.77], [3.085, 3.419, 3.41], [4.727, 7.969, 8.974], [9.685, 4.771, 10.263], [10.828, 3.654, 4.901], [0.902, 4.902, 2.318], [0.128, 3.564, 0.37], [3.511, 1.003, 6.676], [9.334, 10.083, 3.301], [0.244, 8.445, 9.691], [4.091, 9.619, 10.986], [10.036, 8.576, 0.207], [7.889, 2.85, 3.139], [10.157, 7.084, 2.661], [5.46, 3.546, 0.117], [5.58, 4.563, 3.144], [0.907, 4.636, 9.563], [1.479, 5.467, 4.823], [8.222, 7.459, 9.632], [9.911, 4.203, 2.094], [2.562, 9.369, 8.866], [2.302, 10.78, 1.158], [5.63, 7.074, 3.418], [5.492, 9.951, 4.617], [0.123, 11.049, 2.219], [4.957, 10.567, 8.661], [4.713, 10.462, 2.042], [5.268, 2.131, 4.966], [8.511, 7.924, 4.554], [0.28, 10.42, 11.205], [9.19, 8.417, 7.521], [8.486, 5.908, 7.872], [7.61, 10.736, 8.425], [2.838, 4.479, 7.772], [3.522, 6.014, 2.654], [4.604, 7.712, 6.258], [10.695, 9.292, 5.238], [6.839, 7.766, 7.477], [6.799, 5.311, 10.4], [0.68, 8.702, 7.137], [5.515, 5.916, 1.104]], "P": [[10.684, 9.368, 10.493], [0.16, 9.928, 6.351], [8.21, 7.408, 8.088], [11.375, 3.8, 1.878], [6.307, 4.766, 0.33], [5.031, 5.896, 2.66], [0.927, 10.187, 1.25]], "Si": [[6.256, 0.149, 8.507], [8.35, 4.256, 2.588], [10.064, 0.081, 2.929], [1.407, 8.312, 8.532], [4.156, 10.282, 3.564], [4.889, 1.771, 6.483], [9.113, 9.399, 4.746], [4.117, 9.406, 9.381], [11.215, 4.879, 10.724], [3.92, 10.82, 0.687], [5.272, 7.253, 7.626], [0.046, 2.265, 4.335], [9.349, 6.651, 3.965], [1.476, 5.212, 8.17], [0.082, 5.078, 5.481], [7.615, 1.368, 2.466], [4.333, 4.489, 7.134]]}}, "run_times": ["melt and quench on the learned potential PET-MAD-S 1.6 (with VASP's single points, to correct its pressure), 6 runs (98 to 103 atoms): 3,408 to 11,735 s each on 4 vCPUs (AMD EPYC, Intel Xeon).", "r²SCAN+rVV10 relaxation in VASP, 6 runs (98 to 103 atoms): 200 to 334 s each on 16 vCPUs (AMD EPYC, Intel Xeon).", "r²SCAN response to a field in VASP, 4 runs (98 atoms): 1,182 to 1,738 s each on 16 vCPUs (AMD EPYC).", "r²SCAN+rVV10 force constants in VASP, 4 runs (98 atoms): 383 to 642 s each on 16 vCPUs (AMD EPYC, Intel Xeon).", "r²SCAN+rVV10 elastic constants in VASP, 6 runs (98 to 103 atoms): 788 to 1,083 s each on 16 vCPUs (AMD EPYC, Intel Xeon).", "HSE06 levels in VASP, 4 runs (98 atoms): 112 to 243 s each on 16 vCPUs (AMD EPYC).", "r²SCAN optical spectrum in VASP, 4 runs (98 atoms): 365 to 950 s each on 16 vCPUs (AMD EPYC).", "r²SCAN response to a field in VASP (again, by damped steps, as the Born charges had missed their sum rule) (98 atoms): 2,450 s on 16 vCPUs (AMD EPYC)."]}